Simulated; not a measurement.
{"formula": "Mn3O2F4", "space_group": "C2/m", "property": "refractive index and optical absorption", "method": {"name": "r²SCAN+U by independent particles, moved to HSE06's gap, without excitons, local fields, phonons or spin–orbit coupling", "program": "dft", "known_error": "We have no test on magnets, and in our tests on 54 other crystals with direct gaps over 1.2 eV, it missed the refractive index measured below the gap by 3% on average."}, "notes": ["The onsets share the error of HSE06's gap. In our tests on 44 magnetic insulators of 3d metals, HSE06 missed the measured gap, mostly an edge of absorption, by 0.7 eV on average, and was usually too wide.", "The remaining notes are on the crystal's structure and ground state.", "In our tests on five chlorides and bromides, the gap in r²SCAN with a U was up to 1.5 eV too narrow. We have tested no fluoride, whose gap may be several eV too narrow.", "r²SCAN+U can choose the wrong magnetic order, or give one to a crystal that really has none."], "caution": "Some of these results are doubtful; see the notes after them.", "values": {"refractive_index_at_long_wavelengths": 1.97, "electronic_permittivity": 3.9, "refractive_index_at_589_nm": 2.25, "refractive_index_at_589_nm_by_polarisation": {"along b": 1.7, "at 40° from a": 2.29, "at 20° from c": 2.66}, "birefringence_at_long_wavelengths": 0.59, "birefringence_at_589_nm": 0.962, "abbe_number": null, "onset_of_direct_absorption_at_1_per_μm_eV": 2.21, "onset_above_band_gap_eV": 0.03, "onset_of_direct_absorption_at_10_per_μm_eV": 2.54, "direct_absorption_at_589_nm_per_μm": 0, "efficiency_of_an_ideal_solar_cell_0.5_μm_thick_by_direct_absorption_percent": 17.6}, "structure": {"cell": {"a": 9.007, "b": 7.091, "c": 6.993, "beta": 109.91}, "sites": [["Mn", "2a", 0, 0, 0], ["Mn", "2c", 0, 0, 0.5], ["Mn", "4i", 0.3332, 0, 0.8378], ["Mn", "4i", 0.3528, 0, 0.3304], ["O", "4i", 0.2467, 0, 0.0415], ["O", "4i", 0.4284, 0, 0.6274], ["F", "4g", 0, 0.3068, 0], ["F", "4i", 0.1291, 0, 0.3116], ["F", "8j", 0.1678, 0.1903, 0.6791]], "relaxed_in": "r²SCAN+U (U = 1.7 eV on Mn)", "starting_structure": "a calculated one from the Materials Project"}, "ground_state": {"method": "r²SCAN+U", "program": "dft", "energy_above_hull_meV_per_atom": 44, "magnetic_order": "antiferromagnetic"}, "notes_on_the_results": {"notes": ["Every transition is moved up by 1.23 eV, which makes the least direct gap 2.20 eV, as in HSE06. That is also its band gap, to within 0.02 eV.", "The transition across r²SCAN+U's least direct gap is weak: its Kane energy 2|p|²/m is 0.03 eV, as a mean over polarisations. No transition at that point up to 3.0 eV higher has a mean Kane energy of 1 eV.", "Some polarisation reaches 1 per μm at 2.20 eV, and at 2.73 eV all of them do, a spread of 0.53 eV. The first polarisation lies at 14° from a and the last at 6° from b, 83° apart.", "Up to 9 eV, the mean ε₂, smoothed by 0.1 eV, has peaks of 3.9 at 2.7 eV, 3.0 at 4.2 eV and 2.7 at 6.7 eV.", "The mean index rises by 0.8670 from 656 to 486 nm, for an Abbe number of 1.4, which doesn't count, since the crystal absorbs at or near those wavelengths.", "Sunlight (AM1.5G) offers 11.0 mA/cm² above the band gap of 2.18 eV, of which a film 500 nm thick on a mirror, with no reflection at its front, absorbs 10.2. With only the radiative loss of a perfect absorber with that gap, a film's efficiency would be 17.6%. That is as uncertain as the absorption near the edge.", "The shift exceeds the gap that it corrects, so the strength of the absorption near the edge is uncertain. Where that absorption is strong, the index is uncertain too, even at long wavelengths. In a magnet one shift for all transitions is crude, and those within an ion's own shell, which colour many such crystals, are missing. Its magnetic order, with its orbitals, has less symmetry than the given structure, and so adds to any difference between polarisations. Domains, or warmth, would average that part out.", "The remaining notes are on the crystal's structure and ground state.", "Another structure of this formula, one from the Materials Project in space group P4_2/mnm, lies 14 meV per atom below the crystal.", "In its magnetic order, a distortion strains the crystal by up to 0.3% and shifts atoms by up to 0.02 Å, which is averaged out in the structure that is given."]}, "run_times": {"this_property": ["HSE06 single point with band energies (36 atoms, 18 k-points, bands at 7 k-points, spin-polarised): 73 s on 16 vCPUs (AMD EPYC).", "r²SCAN+U single point with independent-particle optics (36 atoms, 96 k-points, 24-point k-mesh for the optics, 326 bands, k·p interpolation between the k-points, spin-polarised): 4.5 min on 16 vCPUs (Intel Xeon).", "r²SCAN+U single point with independent-particle optics (36 atoms, 96 k-points, 1 k-point for the optics, 105 empty bands, spin-polarised): 2.1 min on 16 vCPUs (Intel Xeon).", "Together these used 2.1 vCPU-hours."]}}